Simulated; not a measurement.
{"film": "amorphous In–Zn oxide (In:Zn = 1:5)", "defect": "an oxygen vacancy", "method": "Plane-wave PAW DFT in VASP 6.6.1, with the potentials In_d, Ga_d_GW, Zn, O and H, at 450 eV, in a periodic amorphous cell of about 72 metal atoms, made self-consistent at the one k-point (¼, ¼, ¼). Each run begins with a rough one in PBEsol, which in a charged cell gives a BRMIX warning, as it starts from neutral atoms. Every run is a single point at a structure that r²SCAN relaxed in our DFT code, in a cell that a learned potential had quenched. A defect's structure is a minimum from a search about one site. It needn't be the lowest there, nor its charge the stable one. The cell has one defect for about 100 O, and a uniform background cancels any charge. Its O are matched to the perfect film's by the least movement, which also names any vacant site, and a distance from the defect is from the nearest of that site and its H. r²SCAN and LAK are meta-GGAs, and HSE06 is a screened hybrid. A quadrupole coupling, as NMR sees it, is C_Q = eQV_zz/h, where V_zz is the largest principal value in size of the electric field gradient at the nucleus, with the atoms at rest and no spin. η is that tensor's asymmetry, from 0 to 1, and near 1 the sign of C_Q means little. Q is 2.85783 for ²H, −25.58 for ¹⁷O, 772 for ¹¹⁵In, 107 for ⁷¹Ga and 122 for ⁶⁷Zn, in mb (Pyykkö, Mol. Phys. 116, 1328, 2018), the last good to 8%. The cores are frozen, so their polarisation is left out. The atoms described are any H, any hydroxyl's O, the nearest metal to any H on metal and, where electrons are trapped, the nearby metal or pair of metals whose spheres gain most s electrons in r²SCAN. Beside an H, those must also match the metals that hold the electrons in our DFT code. If that leaves no O or no metal, the most changed one is added, which is that within 4 Å whose 1s level the defect moves most, up or down. In, Ga and Zn count as bonded to O within 2.65, 2.35 and 2.5 Å, and to H within 2.45, 2.2 and 2.25, and H to O within 1.3.", "film's_making": "The film is modelled by 6 cubic, periodic and stoichiometric cells of 150 atoms, with no surface and no hydrogen of their own. A learned potential cooled each from a melt, at 30 K/ps from 1,900 to 700 K, at no pressure. Most compositions were cooled more slowly, but those like this one then tend to crystallise. 2 more of this film's cells were dropped for beginning to crystallise. r²SCAN relaxed the cells to zero pressure, though a cube keeps a shear stress of about 1 GPa, and aged them: it put a vacancy (neutral, and +2) or a proton at each O, or a hydride beside each metal atom, relaxed, undid that and relaxed again, and kept any form that was over 0.04 eV lower with no O–O or metal–metal bond. A wider search can still find lower ones. A sputtered or ALD film isn't made so, and its structure may differ.", "known_errors": "Against PySCF's r²SCAN with all electrons in 11 small molecules, the gradients at In, Ga and Zn were on average 10 to 12% too small with the usual potentials, and 2 to 4% with semicore ones, which free the next s and p shells. With either they were about 4% too small at O, and 3% too large at H. In four cells of amorphous InGaZnO₄, semicore potentials raised In's by 10%, Ga's by 9% and Zn's by 4%. No value here is corrected for that. In five defects' cells with the usual potentials, a cutoff of 600 eV or four k-points moved an element's in r²SCAN by under 1% on average. No larger cell was tried, and no second code has repeated a film.", "lab_check": "Against seven measured couplings of Zn, Ga and O in crystalline oxides and hydroxides, r²SCAN's median miss was 20%, which misses our bar of 15%, LAK's 20% and HSE06's 18%. r²SCAN's were 20 to 26% too small at three Ga, 43% at the one Zn, and up to 17% too large at three O. With semicore potentials, which we tried afterwards, its median miss was 18%. We found none at In or H, or in a film.", "series": "Quadrupole couplings: oxygen vacancies in amorphous In–Zn oxide (In:Zn = 1:5)", "cell": {"name": "cell 1, site 129", "atoms_with_no_defect": "In12 Zn60 O78", "side_Å": 12.31, "film's_density_g/cm³": 5.92}, "charge": "+2", "metals_about_the_vacant_site_in_the_perfect_film": "Zn4", "atoms_within_4_Å_of_the_defect_or_described_below,_by_their_numbers_in_this_cell,_xyz_in_Å": "the vacant site: 0.00 0.00 0.00; Zn 56: 1.89 -0.29 -0.74; O 146: 1.93 1.58 -0.08; Zn 20: -1.93 0.90 -1.34; O 93: 1.50 -2.07 -0.07; Zn 67: -0.32 -2.58 -0.29; Zn 46: 1.57 1.14 1.81; O 117: -1.84 1.29 1.69; O 73: 1.46 -0.31 -2.66; O 81: 1.98 -0.57 2.54; O 79: -0.95 1.86 -2.62; O 103: -2.11 -2.65 0.30; O 124: -2.78 -0.75 -1.90; O 91: -0.25 -2.53 2.47; Zn 51: 1.85 -2.59 1.81; Zn 30: -2.37 2.81 0.63; Zn 43: 2.25 2.31 -1.95; Zn 17: 0.21 0.70 -3.76; Zn 39: -1.01 1.91 3.26; Zn 21: 0.47 -1.23 3.70; O 75: -3.49 1.70 -0.65; O 125: -0.16 -3.32 -2.16; Zn 19: -2.21 -2.33 2.36", "about_this_form": ["The film doesn't go back once this defect is undone, so its changes include a lasting rearrangement."], "nuclei": [{"nucleus": "¹⁷O of atom 124", "is": "the most changed O within 4 Å", "neighbours_(and_how_many_O_each_metal_has)": "Zn at 1.89 Å (3 O), Zn at 1.94 Å (3 O), Zn at 1.99 Å (4 O), In at 2.23 Å (6 O)", "from_the_defect_Å": 3.45, "in_the_perfect_film": "Zn at 1.91 Å (4 O), Zn at 1.97 Å (4 O), Zn at 2.02 Å (4 O), In at 2.25 Å (6 O)", "moved_from_there_Å": 0.08, "in_the_perfect_film_in_r²SCAN": {"C_Q_MHz": 2.61, "η": 0.61}, "C_Q_MHz": {"r²SCAN": 2.71, "LAK": 2.53, "HSE06": 2.84}, "η": {"r²SCAN": 0.36, "LAK": 0.35, "HSE06": 0.35}}, {"nucleus": "⁶⁷Zn of atom 20", "is": "the most changed metal within 4 Å", "neighbours": "O at 1.88, 1.88 and 1.94 Å; nearest metal Zn at 2.78 Å", "from_the_defect_Å": 2.52, "in_the_perfect_film": "O at 2.00, 2.00, 2.02 and 2.05 Å; nearest metal Zn at 2.76 Å", "moved_from_there_Å": 0.54, "in_the_perfect_film_in_r²SCAN": {"C_Q_MHz": -14.8, "η": 0.4}, "C_Q_MHz": {"r²SCAN": 42.9, "LAK": 43.6, "HSE06": 43.9}, "η": {"r²SCAN": 0.38, "LAK": 0.38, "HSE06": 0.41}}], "other_atoms_within_4_Å": {"columns": "the atom (and its neighbours), its distance from the defect in Å, C_Q in MHz in the perfect film in r²SCAN, the same here in r²SCAN, LAK and HSE06, and η here in r²SCAN", "rows": ["Zn 56 (4 O, was 5 O) 2.05 23.0 15.3 15.8 15.9 0.81", "O 146 (Zn4, was Zn5) 2.49 -1.97 5.89 5.46 6.08 0.32", "O 93 (Zn4, was Zn5) 2.55 -1.85 4.01 3.86 4.11 0.33", "Zn 67 (3 O, was 4 O) 2.62 -20.4 46.3 47.1 47.0 0.65", "Zn 46 (3 O, was 4 O) 2.65 -20.7 48.7 49.8 49.4 0.13", "O 117 (Zn3) 2.81 2.97 2.52 2.36 2.60 0.47", "O 73 (Zn4) 3.05 -1.75 1.97 1.93 2.00 0.61", "O 81 (InZn3) 3.27 1.98 3.35 3.22 3.48 0.53", "O 79 (InZn3) 3.35 -1.76 -1.59 -1.51 -1.68 0.60", "O 103 (Zn4) 3.40 -2.50 -2.59 -2.54 -2.64 0.35", "O 91 (InZn3) 3.54 -0.78 3.45 3.26 3.54 0.21", "Zn 51 (5 O, was 4 O) 3.67 -17.9 -14.2 -14.5 -14.5 0.87", "Zn 30 (4 O) 3.73 23.9 22.0 22.3 22.4 0.54", "Zn 43 (4 O) 3.77 20.9 15.9 16.2 16.3 0.82", "Zn 17 (4 O) 3.83 15.7 -17.9 -18.3 -18.7 0.79", "Zn 39 (4 O) 3.91 -13.1 -20.2 -20.3 -21.3 0.83", "Zn 21 (4 O) 3.92 -19.2 -19.8 -20.1 -20.8 0.44", "O 75 (InZn3) 3.93 5.83 5.63 5.19 5.91 0.28", "O 125 (Zn4) 3.97 -2.06 2.54 2.33 2.67 0.51", "Zn 19 (4 O) 3.99 -25.0 -24.8 -25.1 -26.3 0.27"]}, "run_times": ["r²SCAN ground state, with core levels and field gradients, in VASP, 2 runs (149 to 150 atoms): 479 s each on 16 vCPUs (AMD EPYC).", "LAK ground state, with core levels and field gradients, in VASP (149 atoms): 704 s on 16 vCPUs (Intel Xeon).", "HSE06 ground state, with core levels and field gradients, in VASP (149 atoms): 1,966 s on 16 vCPUs (AMD EPYC)."]}